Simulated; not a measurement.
{"formula": "Nb2SnC", "space_group": "P6_3/mmc", "property": "relaxed structure and ground state", "method": {"name": "vdW-DF-cx", "program": "VASP 6.6.1", "in_general": "The crystal is relaxed with density functional theory in VASP, a plane-wave PAW code, using vdW-DF-cx, a nonlocal van der Waals functional, with spin. DFT starts from a learned potential's guess (PET-MAD or PET-OMat) where that lies near the starting structure, and from the starting structure too where the guess goes far. A few collinear magnetic orders are tried wherever a moment survives, and the relaxation keeps the starting symmetry unless such an order lowers it. All this is at 0 K, for perfectly ordered crystals, without zero-point energy, spin–orbit coupling or a Hubbard U. VASP gives the energies, forces and stresses, and our own optimiser moves the atoms and the cell, with the stress corrected for the finite cutoff."}, "values": {"volume_Å3_per_atom": 15.64, "density_g_per_cm3": 8.4, "formation_energy_eV_per_atom": -0.522, "band_gap_eV": 0.0, "magnetic_order": "none"}, "structure": {"cell": {"a": 3.241, "c": 13.752}, "sites": [["Nb", "4f", "1/3", "2/3", 0.5831], ["Sn", "2c", "1/3", "2/3", 0.25], ["C", "2a", 0, 0, 0]], "relaxed_in": "vdW-DF-cx", "starting_structure": "a calculated one from the Materials Project", "before_relaxation": {"space_group": "P6_3/mmc", "cell": {"a": 3.283, "c": 13.769}, "sites": [["Nb", "4f", "1/3", "2/3", 0.5833], ["Sn", "2c", "1/3", "2/3", 0.25], ["C", "2a", 0, 0, 0]]}}, "notes_on_the_results": {"notes": ["Relaxed Nb₂SnC: space group P6_3/mmc, 8 atoms in the primitive cell, 15.64 Å³ per atom, 8.40 g/cm³", "Neighbours: Nb has 3 C at 2.19 Å, 9 Nb (3 at 2.95 and 6 at 3.24 Å) and 3 Sn at 2.96 Å. Sn has 6 Nb at 2.96 Å and 6 Sn at 3.24 Å [anticuboctahedron]. C has 6 Nb at 2.19 Å [CNb₆ octahedron, angles 85 to 95°].", "Formation energy: −0.522 eV per atom, from bcc Nb (space group Im-3m), white Sn (space group I4_1/amd; vdW-DF-cx puts this form 56 meV per atom lower than grey Sn) and graphite (space group P6_3/mmc).", "Magnetism: no moments. No lower state came from starting with parallel spins.", "Band gap (vdW-DF-cx): none, so it is a metal. The density of states at the Fermi level, averaged over about 0.1 eV, is 0.43 per eV per atom."]}, "run_times": {"this_calculation": ["VASP, vdW-DF-cx single point, 4 runs (8 atoms): from 37 s (300 k-points, light settings) to 78 s (432 k-points) on 16 vCPUs (AMD EPYC), summing to 4.1 min.", "The learned potential PET-OMat, finite-difference Hessian to precondition DFT's relaxation, 2 runs (8 atoms): 9 to 13 s each on 4 vCPUs (AMD EPYC).", "VASP, vdW-DF-cx relaxation, 2 runs (8 atoms): 3.3 min (432 k-points, 3 steps) and 4.4 min (243 k-points, 5 steps) on 16 vCPUs (AMD EPYC).", "VASP, vdW-DF-cx single point with band energies (8 atoms, 432 k-points, bands at 96 k-points): 2.5 min on 16 vCPUs (AMD EPYC).", "Together these used 3.8 vCPU-hours."]}}